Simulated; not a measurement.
{"formula": "Fr2USe4", "space_group": "I4/mmm", "property": "band gap", "method": {"name": "HSE06, without phonons or spin–orbit coupling, but for the values that name the coupling", "program": "dft", "known_error": "In our three tests on gaps that end in an empty f level, HSE06 without spin–orbit coupling lay 0 to 1.1 eV above the measured optical gap."}, "notes": ["The change that spin–orbit coupling makes to the gap is from HSE06 made self-consistent with it.", "Coordinates of k are in the reciprocal axes of the conventional cell.", "The remaining notes are on the crystal's structure and ground state.", "Nearly all the compounds of Fr from which the hull is built are copies of like elements' compounds, so a missing competing phase is likelier than usual.", "The ground state's two gaps alone don't show whether spin–orbit coupling has inverted the bands."], "caution": "Some of these results are doubtful; see the notes after them.", "structure": {"cell": {"a": 5.432, "c": 18.074}, "sites": [["Fr", "4e", 0, 0, 0.3501], ["U", "2a", 0, 0, 0], ["Se", "4c", 0, 0.5, 0], ["Se", "4e", 0, 0, 0.1436]], "relaxed_in": "r²SCAN+rVV10", "starting_structure": "a guess, made by putting other elements into another crystal's structure, with its cell estimated from like compounds, by learned potentials and a fit to DFT's volumes"}, "values": {"band_gap_eV": 0.93, "gap_type": "direct", "valence_top_at": "zone-boundary point k = (0.5, 0.5, 0)", "conduction_bottom_at": "zone-boundary point k = (0.5, 0.5, 0)", "least_direct_gap_eV": 0.93, "band_gap_with_spin_orbit_eV": 0.48, "least_direct_gap_with_spin_orbit_eV": 0.48}, "ground_state": {"method": "r²SCAN+rVV10", "program": "dft", "energy_above_hull_meV_per_atom": 22, "band_gap_eV": 0.43, "band_gap_with_spin_orbit_eV": 0.08, "magnetic_order": "none"}, "notes_on_the_results": {"notes": ["The valence bands are as high at the zone-boundary point k = (0.5, 0.5, 0.5), to within 0.01 eV.", "In so narrow a gap the coupling may have inverted the bands, which this calculation doesn't check."]}, "run_times": {"this_property": ["HSE06 single point with band energies (7 atoms, 75 k-points, bands at 5 k-points): 4.8 min on 32 vCPUs (Intel Xeon).", "HSE06 single point with band energies (7 atoms, 32 k-points, bands at 3 k-points): 2.2 min on 16 vCPUs (Intel Xeon).", "HSE06 single point, 2 runs (7 atoms): 51 s (32 k-points) and 2.1 min (75 k-points) on 16 vCPUs (Intel Xeon).", "HSE06+SOC single point with band energies, 2 runs (7 atoms, 75 k-points): 1.9 h (bands at 2 k-points) and 2.2 h (bands at 4 k-points) on 32 vCPUs (Intel Xeon).", "Together these used 135 vCPU-hours."]}}